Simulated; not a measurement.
{"formula": "IrPt2Cu", "space_group": "Cmmm", "property": "electric field gradients and quadrupole couplings", "method": {"name": "r²SCAN", "program": "dft", "known_error": "These runs use's own PAW data, which differ from the ground state's."}, "notes": ["The gradients are for atoms at rest. Vzz is the tensor's principal value of largest size. A coupling is the size of eQVzz/h, for the isotope's tabulated quadrupole moment Q (Stone, IAEA, INDC(NDS)-0833, 2021).", "Spin–orbit coupling is left out, which can move the gradients at and beside Ir and Pt. In our tests it moved some heavy elements' by next to nothing, and Bi's in Bi₂Se₃ by over half.", "We haven't compared a gradient at Pt with measurement, so the known error doesn't cover it."], "caution": "Some of these results are doubtful; see the notes after them.", "values": {"sites": {"Ir": {"Vzz_1e21_V_per_m2": 6.68, "asymmetry": 0.14, "Vzz_axis": "along c (towards a neighbouring Ir)", "isotope": "191Ir", "quadrupole_coupling_size_MHz": 132, "highest_NQR_line_MHz": 66.1}, "Pt": {"Vzz_1e21_V_per_m2": 2.84, "asymmetry": 0.65}, "Cu": {"Vzz_1e21_V_per_m2": -1.43, "asymmetry": 0.02, "isotope": "63Cu", "quadrupole_coupling_size_MHz": 7.63, "highest_NQR_line_MHz": 3.81}}}, "structure": {"cell": {"a": 5.413, "b": 7.715, "c": 2.713}, "sites": [["Ir", "2a", 0, 0, 0], ["Pt", "4f", 0.25, 0.25, 0.5], ["Cu", "2b", 0.5, 0, 0]], "relaxed_in": "r²SCAN", "starting_structure": "a calculated one from the Alexandria database"}, "ground_state": {"method": "r²SCAN", "program": "dft", "energy_above_hull_meV_per_atom": 40, "magnetic_order": "none"}, "notes_on_the_results": {"notes": ["By Löwdin's projections in the DFT code, Ir's d orbitals hold 7.96 electrons, and dxy + dx²−y² − (dxz + dyz)/2 − dz² is +0.20, with z along the axis of Vzz. These counts move charge from anions to cations, so they compare only between sites with like neighbours, and to about 0.03 electron. A positive imbalance makes Vzz more positive, but uneven p orbitals, which aren't counted, often outweigh it.", "The gradient at Pt is what is left of large parts that cancel.", "The gradient at Ir is less sure than the known error says.", "At Pt and Cu, a coarser mesh of k-points may change the gradient by up to a quarter, or by 0.04 × 10²¹ V/m² where it is small."]}, "run_times": {"this_property": ["r²SCAN single point with electric field gradients (4 atoms, 17,400 k-points): 75 s on 16 vCPUs (Intel Xeon).", "r²SCAN single point with electric field gradients on a coarser k-mesh as a check (4 atoms, 6,750 k-points): 84 s on 4 vCPUs (Intel Xeon).", "r²SCAN single point (4 atoms, 3,456 k-points): 43 s on 4 vCPUs (AMD EPYC).", "Together these used 28 vCPU-minutes."]}}